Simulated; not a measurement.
{"formula": "Y5Ru4Si14", "space_group": "P2_1/c", "property": "electric field gradients and quadrupole couplings", "method": {"name": "r²SCAN", "program": "dft", "known_error": "In our tests on 74 crystals, 83 quadrupole couplings of various elements lay typically 10% from the measured ones, and within 25% four times in five, though small ones can be far off."}, "notes": ["The gradients are for atoms at rest. Vzz is the tensor's principal value of largest size. A coupling is the size of eQVzz/h, for the isotope's tabulated quadrupole moment Q (Stone, IAEA, INDC(NDS)-0833, 2021). A site's number counts its element's sites in the structure's order."], "caution": "Some of these results are doubtful; see the notes after them.", "structure": {"cell": {"a": 12.815, "b": 8.011, "c": 7.899, "beta": 98.51}, "sites": [["Y", "2a", 0, 0, 0], ["Y", "4e", 0.3617, 0.2448, 0.3426], ["Y", "4e", 0.3627, 0.7484, 0.3364], ["Ru", "4e", -0.0005, 0.1259, 0.6292], ["Ru", "4e", 0.2525, 0.5, 0.5603], ["Si", "4e", -0.0003, 0.1665, 0.3354], ["Si", "4e", 0.1763, 0.2219, 0.5492], ["Si", "4e", 0.1767, 0.7216, 0.0367], ["Si", "4e", 0.1767, 0.0065, 0.7628], ["Si", "4e", 0.1767, 0.5061, 0.8217], ["Si", "4e", 0.4395, 0.5006, 0.6057], ["Si", "4e", 0.4494, 0.0004, 0.6152]], "relaxed_in": "r²SCAN", "starting_structure": "a guess, made by putting other elements into another crystal's structure, and relaxing or resizing it with learned potentials"}, "values": {"sites": {"Y1": {"Vzz_1e21_V_per_m2": -1.88, "asymmetry": 0.12}, "Y2": {"Vzz_1e21_V_per_m2": -5.8, "asymmetry": 0.96}, "Y3": {"Vzz_1e21_V_per_m2": -5.81, "asymmetry": 0.78}, "Ru1": {"Vzz_1e21_V_per_m2": -7.05, "asymmetry": 0.51, "Vzz_axis": "towards a neighbouring Si", "isotope": "101Ru", "quadrupole_coupling_size_MHz": 78.5, "highest_NQR_line_MHz": 22.5}, "Ru2": {"Vzz_1e21_V_per_m2": -3.77, "asymmetry": 0.58, "Vzz_axis": "towards a neighbouring Si", "isotope": "101Ru", "quadrupole_coupling_size_MHz": 42.0, "highest_NQR_line_MHz": 11.9}, "Si1": {"Vzz_1e21_V_per_m2": 8.24, "asymmetry": 0.97}, "Si2": {"Vzz_1e21_V_per_m2": -2.55, "asymmetry": 0.52}, "Si3": {"Vzz_1e21_V_per_m2": -2.64, "asymmetry": 0.28}, "Si4": {"Vzz_1e21_V_per_m2": -2.94, "asymmetry": 0.42}, "Si5": {"Vzz_1e21_V_per_m2": -3.05, "asymmetry": 0.37}, "Si6": {"Vzz_1e21_V_per_m2": -2.25, "asymmetry": 0.98}, "Si7": {"Vzz_1e21_V_per_m2": 2.37, "asymmetry": 0.83}}}, "ground_state": {"method": "r²SCAN", "program": "dft", "energy_above_hull_meV_per_atom": 0, "magnetic_order": "none"}, "notes_on_the_results": {"notes": ["By Löwdin's projections, Ru1's d orbitals hold 7.55 electrons, and dxy + dx²−y² − (dxz + dyz)/2 − dz² is −0.11, with z along the axis of Vzz; Ru2's d orbitals hold 7.56 electrons, and dxy + dx²−y² − (dxz + dyz)/2 − dz² is −0.09, with z along the axis of Vzz. These counts move charge from anions to cations, so they compare only between sites with like neighbours, and to about 0.03 electron. A positive imbalance makes Vzz more positive, but uneven p orbitals, which aren't counted, often outweigh it.", "At Y1, Y2, Y3, Si1, Si2, Si3, Si4, Si5, Si6 and Si7, a coarser mesh of k-points may change the gradient by up to a quarter, or by 0.04 × 10²¹ V/m² where it is small.", "Where the asymmetry is near 1, Vzz's sign and axis say little."]}, "run_times": {"this_property": ["r²SCAN single point with electric field gradients, 2 runs (46 atoms): 57 s (72 k-points) and 95 s (120 k-points) on 16 vCPUs (Intel Xeon).", "r²SCAN single point (46 atoms, 108 k-points): 66 s on 16 vCPUs (AMD EPYC).", "Together these used 58 vCPU-minutes."]}}